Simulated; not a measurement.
{"formula": "C12H22B12Cl12N4", "space_group": "P-1", "property": "refractive index and optical absorption", "method": {"name": "r²SCAN+rVV10 by independent particles, moved to HSE06's gap, without excitons, local fields, phonons or spin–orbit coupling", "program": "dft", "known_error": "In our tests on three crystals of molecules or rare-gas atoms the refractive index was 6 to 9% too high, partly because their relaxed cells are denser than the measured ones."}, "notes": ["The onsets rest on HSE06's gap, which is too narrow in such crystals, and leave out excitons, which lower a real edge and so take back much of that error, or reverse it. In our two tests, that gap lay 0.3 and 0.4 eV above the measured edge of absorption.", "The remaining notes are on the crystal's structure and ground state.", "In a crystal of molecules, the gap in r²SCAN+rVV10 was typically 35 to 45% narrower than by G₀W₀ in our tests."], "values": {"refractive_index_at_long_wavelengths": 1.73, "electronic_permittivity": 2.98, "refractive_index_at_589_nm": 1.75, "refractive_index_at_589_nm_by_polarisation": {"at 5° from c": 1.7, "at 34° from b": 1.77, "at 18° from a": 1.78}, "birefringence_at_long_wavelengths": 0.077, "birefringence_at_589_nm": 0.083, "abbe_number": 41, "onset_of_direct_absorption_at_1_per_μm_eV": 5.71, "onset_above_band_gap_eV": 1.01, "onset_of_direct_absorption_at_10_per_μm_eV": 6.16, "direct_absorption_at_589_nm_per_μm": 0, "efficiency_of_an_ideal_solar_cell_0.5_μm_thick_by_direct_absorption_percent": 0.0}, "structure": {"cell": {"a": 9.432, "b": 9.471, "c": 9.982, "alpha": 104.23, "beta": 107.63, "gamma": 103.06}, "sites": [["C", "2i", 0.05, 0.272, 0.3192], ["C", "2i", 0.0879, 0.011, 0.2731], ["C", "2i", 0.0489, 0.7453, 0.5877], ["C", "2i", 0.2135, 0.9601, 0.2866], ["C", "2i", 0.3016, 0.2136, 0.3679], ["C", "2i", 0.5047, 0.0867, 0.3672], ["H", "2i", 0.0246, 0.2788, 0.5284], ["H", "2i", 0.0357, 0.0515, 0.7684], ["H", "2i", 0.0228, 0.7543, 0.7979], ["H", "2i", 0.1317, 0.3885, 0.3593], ["H", "2i", 0.1141, 0.664, 0.5927], ["H", "2i", 0.1342, 0.861, 0.6317], ["H", "2i", 0.2204, 0.8453, 0.2567], ["H", "2i", 0.379, 0.3308, 0.4112], ["H", "2i", 0.4127, 0.8244, 0.5282], ["H", "2i", 0.5098, 0.9739, 0.3692], ["H", "2i", 0.4669, 0.8928, 0.7259], ["B", "2i", 0.3016, 0.4619, 0.9239], ["B", "2i", 0.3864, 0.3492, 0.0236], ["B", "2i", 0.41, 0.5439, 0.1206], ["B", "2i", 0.3979, 0.3399, 0.8478], ["B", "2i", 0.4352, 0.6545, 0.0031], ["B", "2i", 0.4288, 0.5274, 0.8351], ["N", "2i", 0.1457, 0.1693, 0.3236], ["N", "2i", 0.3456, 0.0884, 0.3465], ["Cl", "2i", 0.0937, 0.4227, 0.8453], ["Cl", "2i", 0.2661, 0.1863, 0.0434], ["Cl", "2i", 0.3181, 0.5895, 0.2519], ["Cl", "2i", 0.286, 0.171, 0.686], ["Cl", "2i", 0.3675, 0.8163, 0.0033], ["Cl", "2i", 0.3553, 0.5533, 0.6577]], "relaxed_in": "r²SCAN+rVV10", "starting_structure": "a measured one from the Crystallography Open Database"}, "ground_state": {"method": "r²SCAN+rVV10", "program": "dft", "energy_above_hull_meV_per_atom": 157, "magnetic_order": "none"}, "notes_on_the_results": {"notes": ["Every transition is moved up by 0.83 eV, which makes the least direct gap 4.76 eV, as in HSE06. The band gap in HSE06 is 4.70 eV, and without phonons nothing is absorbed between the two.", "The transition across r²SCAN+rVV10's least direct gap, at Γ, is weak: its Kane energy 2|p|²/m is 0.01 eV, as a mean over polarisations. The first transition at that point whose mean Kane energy is 1 eV or more lies 1.68 eV higher.", "Direct absorption that is under 1 per μm, but can still matter in a thick piece, begins at the least direct gap of 4.76 eV.", "Some polarisation reaches 1 per μm at 5.70 eV, and at 5.83 eV all of them do, a spread of 0.14 eV. The first polarisation lies at 41° from b and the last at 13° from c, 88° apart.", "Up to 12 eV, the mean ε₂, smoothed by 0.1 eV, has 5 peaks, of which the lowest in energy and the most prominent are 1.0 at 6.3 eV, 7.4 at 7.1 eV, 3.0 at 8.5 eV and 4.4 at 11.0 eV."]}, "run_times": {"this_property": ["HSE06 single point with band energies (62 atoms, 8 k-points, bands at 5 k-points): 39 s on 32 vCPUs (Intel Xeon).", "r²SCAN+rVV10 single point with independent-particle optics (62 atoms, 3×3×3 k-mesh, 277 bands, k·p interpolation between the k-points): 2.2 min on 16 vCPUs (Intel Xeon).", "r²SCAN+rVV10 single point with independent-particle optics (62 atoms, 3×3×3 k-mesh, 1 k-point for the optics, 102 empty bands): 92 s on 16 vCPUs (Intel Xeon).", "Together these used 81 vCPU-minutes."]}}